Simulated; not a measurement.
{"material": "amorphous SiO₂/largely crystalline HfO₂ with an oxide layer of 75% Sm and 25% Ga", "family": "dipole layers between amorphous silica and largely crystalline hafnia", "design": {"dopant": "Sm", "codopant": "Ga", "share": 25}, "added_cations_1e14_per_cm2": {"Ga": 1.81, "Sm": 5.44}, "method": "Learned potentials made this structure. NEP89 quenched the two films, and PET-MAD relaxed them, and then, with every mass set to 25 u, melted the middle of the stack at 5000 K, held it at 3200 K for 4.5 ps, cooled it to 1400 K in 9 ps and then to 100 K, and relaxed it. r²SCAN in our DFT code at 500 eV (PAW, Γ point, dipole correction) then relaxed it for up to 12 steps, towards 0.12 eV/Å. Atoms tagged 0 stayed where the potentials put them, and those tagged 2 moved as one body. The undoped stacks' and crystalline oxides' values were calculated beforehand in our DFT code, with the same PAW files. A threshold shift is the vacuum step of a blank, which is the same stack with a layer of HfO₂, less this stack's. The learned potential is poor for open 4f shells, so it melted Y in place of Sm, and only the DFT relaxation tells the two apart. There Sm is trivalent, with its 4f electrons held in the core, so their levels are left out of the gap.", "check_against_measurements": "This method missed its check: for six elements, differences between mean shifts were 0.32 V off, where 0.25 was allowed and predicting no change gives 0.44. That supports a large change's direction, and not its size. The other quantities are unchecked. No measured shift was compared for Ga. No measured shift was compared for Sm.", "limits": "There is no silicon channel, gate metal or fixed charge, and the layer was put at the interface by hand. The potentials have no explicit long-range electrostatics. PET-MAD's energies favour large dipoles more than r²SCAN's do, so it probably exaggerates differences between layers. The slab's free faces can set its gap. The melt's height is fixed by an assumed volume for each oxide, which the added thickness mostly repeats.", "note": "This is one small glass. Its step scatters from glass to glass by 0.6 to 1.2 V, depending on the layer, so only the mean of many is a prediction. A state's shares are as our DFT code divides it among the atoms, and another division would give other shares.", "caution": "Some of these results are doubtful; see the notes after them.", "zero_of_the_shifts": "The blank only adds HfO₂ to HfO₂, which should shift nothing, yet its vacuum step lies 0.26 ± 0.05 V from that of the stack with no layer, for an unknown cause. So the zero of these shifts is unsure by about that much, and those from the blank were mostly more negative than the measured ones.", "threshold_shift_of_all_cells_V": {"mean": -0.354, "standard_error": 0.072, "cells": 126, "mean_from_the_stack_with_no_layer": -0.102}, "r2SCAN": {"vacuum_step_hafnia_less_silica_eV": -0.53, "slab_gap_eV": 4.004, "highest_filled_state_shares": {"Si": 0.0, "O": 0.95, "Hf": 0.04, "Sm": 0.0, "Ga": 0.0}, "lowest_empty_state_shares": {"Si": 0.01, "O": 0.47, "Hf": 0.48, "Sm": 0.02, "Ga": 0.03}, "threshold_shift_V": -1.382, "largest_force_left_eV_per_angstrom": 0.055, "dopants": {"Ga": {"effective_coordination_number": 4.48, "oxygen_bond_angstrom": 1.929, "share_of_its_oxygens_on_Si": 0.1, "share_of_its_oxygens_on_Hf": 0.9}, "Sm": {"effective_coordination_number": 5.7, "oxygen_bond_angstrom": 2.361, "share_of_its_oxygens_on_Si": 0.54, "share_of_its_oxygens_on_Hf": 0.62}}, "Si_O_Si_bridges": 41, "oxygens_on_one_Si": 14, "O_O_bonds": 0}, "structure_from_the_learned_potentials": {"cell_angstrom": [10.5, 10.5, 29.0], "elements": "Si Si O O O O Si Si O Si Si Si O O Si O O O O O Si Si Si O Si Si O O Si Si O Si O O O O O Si Si O O O O O O O O O O O Si O Si O O O Si O O O Si O O O O O O O O Si Si O O O O O O O O Hf Hf O Hf Hf O O Hf O O Hf Hf O O O Hf O O O O O O O Hf O O Hf Hf Hf Hf O O Hf Hf O O O Hf Hf O O O O O O Hf O O Hf Hf O O O O Hf O O Hf O O O Hf O Hf O O Sm Ga O Sm O O O O O Sm Sm O O O Ga Sm O Sm O", "tags": "01010001011101111101010101100000111011110001101110110101101000011001101012222211222222211221121212121111111222211221222111212212121221111122111111111111111111111111", "positions_angstrom": [[0.085, 1.847, 6.173], [1.1, 8.21, 9.232], [5.733, 1.923, 8.836], [1.671, 2.25, 11.187], [9.48, 2.924, 5.542], [9.494, 8.159, 6.113], [8.336, 3.964, 6.169], [0.892, 7.928, 13.677], [6.788, 7.422, 5.883], [3.128, 3.102, 11.195], [6.849, 1.198, 9.78], [4.592, 1.797, 13.475], [6.843, 3.628, 5.594], [3.122, 1.15, 13.862], [5.342, 9.007, 10.709], [2.79, 4.519, 11.9], [4.322, 6.921, 15.269], [9.544, 3.816, 17.984], [8.656, 5.58, 6.064], [8.813, 8.804, 10.533], [0.212, 9.227, 6.464], [0.14, 2.926, 11.299], [4.4, 2.756, 8.44], [7.975, 2.47, 13.621], [8.275, 7.118, 6.545], [8.823, 7.394, 9.638], [1.552, 9.151, 10.431], [4.267, 8.167, 5.102], [3.259, 9.254, 5.852], [3.869, 7.798, 8.22], [1.657, 8.867, 5.741], [5.261, 3.991, 5.855], [6.059, 4.506, 15.985], [7.955, 6.387, 10.602], [1.294, 6.596, 12.779], [4.216, 2.88, 5.23], [4.201, 9.598, 11.698], [8.208, 1.475, 12.389], [7.274, 6.799, 12.03], [3.586, 3.365, 9.682], [1.594, 2.156, 5.624], [10.28, 0.24, 5.977], [2.362, 7.375, 8.648], [4.795, 8.072, 9.516], [0.046, 9.047, 12.688], [8.092, 7.309, 8.165], [8.315, 1.472, 9.096], [4.225, 2.117, 11.856], [7.085, 1.839, 11.269], [3.715, 9.208, 7.422], [6.104, 5.224, 17.427], [6.323, 10.157, 10.066], [5.203, 6.975, 5.781], [6.837, 5.536, 12.917], [8.313, 3.641, 7.749], [5.712, 0.681, 13.903], [9.002, 9.018, 12.151], [0.012, 2.103, 7.775], [10.412, 7.089, 9.514], [4.516, 6.73, 7.221], [3.172, 1.799, 5.901], [5.078, 5.465, 5.155], [3.427, 1.845, 7.512], [0.206, 4.214, 12.256], [10.001, 3.448, 9.913], [3.462, 0.288, 5.345], [4.916, 3.97, 7.467], [3.628, 7.996, 17.931], [9.766, 1.703, 11.873], [9.313, 2.744, 8.643], [1.518, 4.998, 12.844], [0.502, 9.185, 8.083], [9.474, 5.941, 20.247], [4.337, 4.268, 22.086], [1.86, 2.513, 23.843], [4.67, 6.018, 23.897], [9.919, 2.511, 23.898], [1.861, 6.015, 23.844], [1.127, 10.111, 17.031], [7.184, 4.154, 14.327], [3.227, 9.515, 22.37], [7.109, 9.516, 23.842], [5.814, 7.764, 23.472], [0.563, 4.26, 23.473], [4.337, 0.766, 22.086], [1.809, 7.766, 21.885], [0.562, 7.762, 23.472], [3.287, 0.73, 18.32], [8.678, 9.752, 15.601], [0.565, 0.761, 23.473], [8.478, 9.514, 22.37], [0.018, 7.543, 14.94], [3.605, 5.798, 20.255], [9.589, 0.762, 22.085], [2.201, 9.374, 18.701], [7.06, 7.761, 21.885], [3.941, 2.682, 20.189], [1.86, 9.513, 23.843], [0.37, 1.971, 15.789], [7.111, 6.017, 23.845], [4.536, 5.089, 17.974], [5.795, 9.472, 20.021], [5.337, 4.808, 20.122], [9.242, 0.827, 18.46], [3.26, 9.694, 20.313], [9.982, 7.87, 19.765], [2.69, 6.189, 18.406], [3.226, 6.017, 22.371], [5.812, 0.764, 23.473], [4.669, 9.514, 23.897], [7.107, 2.513, 23.842], [6.968, 8.223, 19.15], [9.831, 0.516, 16.595], [9.92, 6.012, 23.895], [1.809, 4.264, 21.887], [1.587, 4.497, 19.031], [8.476, 2.511, 22.371], [8.477, 6.012, 22.37], [4.667, 2.518, 23.898], [4.436, 9.823, 15.781], [6.81, 4.258, 18.535], [8.225, 10.358, 12.625], [9.587, 4.26, 22.086], [6.186, 1.624, 18.945], [3.227, 2.516, 22.37], [7.059, 0.764, 21.886], [8.838, 2.57, 20.268], [5.812, 4.266, 23.474], [4.802, 0.586, 19.899], [7.057, 4.266, 21.887], [6.255, 6.438, 19.864], [1.81, 0.766, 21.885], [9.588, 7.763, 22.083], [6.65, 10.365, 15.679], [7.763, 1.548, 16.473], [1.253, 7.502, 18.835], [7.846, 2.391, 18.333], [6.524, 6.774, 17.237], [4.338, 7.766, 22.084], [9.919, 9.512, 23.897], [10.252, 4.105, 19.815], [6.397, 9.28, 17.411], [2.56, 2.7, 18.76], [6.564, 8.506, 14.859], [1.794, 4.451, 14.318], [8.484, 7.542, 15.82], [10.171, 0.829, 20.081], [2.894, 2.905, 16.783], [0.244, 4.207, 16.041], [8.877, 7.804, 18.103], [8.386, 7.678, 12.862], [5.003, 3.237, 14.11], [1.988, 5.537, 16.684], [0.527, 9.71, 19.861], [4.585, 8.636, 13.848], [2.663, 0.855, 15.991], [6.051, 7.904, 11.774], [8.477, 9.18, 20.256], [2.258, 8.838, 13.743], [4.983, 8.106, 16.626], [3.7, 4.737, 15.515], [0.881, 2.174, 19.685], [2.121, 10.328, 12.041], [8.731, 5.016, 15.219]]}, "structure_after_r2SCAN": {"cell_angstrom": [10.5, 10.5, 29.0], "elements": "Si Si O O O O Si Si O Si Si Si O O Si O O O O O Si Si Si O Si Si O O Si Si O Si O O O O O Si Si O O O O O O O O O O O Si O Si O O O Si O O O Si O O O O O O O O Si Si O O O O O O O O Hf Hf O Hf Hf O O Hf O O Hf Hf O O O Hf O O O O O O O Hf O O Hf Hf Hf Hf O O Hf Hf O O O Hf Hf O O O O O O Hf O O Hf Hf O O O O Hf O O Hf O O O Hf O Hf O O Sm Ga O Sm O O O O O Sm Sm O O O Ga Sm O Sm O", "tags": "01010001011101111101010101100000111011110001101110110101101000011001101012222211222222211221121212121111111222211221222111212212121221111122111111111111111111111111", "positions_angstrom": [[0.085, 1.847, 6.173], [1.089, 8.201, 9.232], [5.733, 1.923, 8.836], [1.674, 2.456, 11.178], [9.48, 2.924, 5.542], [9.494, 8.159, 6.113], [8.336, 3.964, 6.169], [0.874, 8.084, 13.684], [6.788, 7.422, 5.883], [3.146, 3.278, 11.17], [6.866, 1.234, 9.778], [4.604, 1.941, 13.434], [6.843, 3.628, 5.594], [3.13, 1.32, 13.793], [5.316, 9.083, 10.663], [2.82, 4.711, 11.852], [4.28, 7.152, 15.307], [9.357, 3.996, 18.005], [8.656, 5.58, 6.064], [8.801, 8.852, 10.501], [0.212, 9.227, 6.464], [0.14, 3.11, 11.281], [4.4, 2.756, 8.44], [7.945, 2.608, 13.593], [8.275, 7.118, 6.545], [8.805, 7.42, 9.645], [1.523, 9.145, 10.421], [4.267, 8.167, 5.102], [3.259, 9.254, 5.852], [3.869, 7.798, 8.22], [1.657, 8.867, 5.741], [5.261, 3.991, 5.855], [6.031, 4.69, 16.025], [7.912, 6.449, 10.621], [1.377, 6.792, 12.769], [4.216, 2.88, 5.23], [4.153, 9.736, 11.572], [8.219, 1.611, 12.372], [7.221, 6.901, 12.033], [3.584, 3.439, 9.639], [1.594, 2.156, 5.624], [10.28, 0.24, 5.977], [2.362, 7.375, 8.648], [4.816, 8.097, 9.49], [0.005, 9.144, 12.661], [8.092, 7.309, 8.165], [8.336, 1.468, 9.089], [4.267, 2.329, 11.832], [7.108, 1.943, 11.229], [3.715, 9.208, 7.422], [5.993, 5.404, 17.47], [6.348, 10.198, 10.048], [5.203, 6.975, 5.781], [6.754, 5.663, 12.937], [8.313, 3.641, 7.749], [5.696, 0.79, 13.824], [8.97, 9.11, 12.116], [0.012, 2.103, 7.775], [10.393, 7.092, 9.523], [4.516, 6.73, 7.221], [3.172, 1.799, 5.901], [5.078, 5.465, 5.155], [3.427, 1.845, 7.512], [0.213, 4.464, 12.135], [9.982, 3.52, 9.872], [3.462, 0.288, 5.345], [4.916, 3.97, 7.467], [3.491, 8.222, 17.947], [9.794, 1.889, 11.907], [9.313, 2.744, 8.643], [1.53, 5.186, 12.786], [0.502, 9.185, 8.083], [9.328, 6.134, 20.266], [4.176, 4.474, 22.097], [1.699, 2.718, 23.854], [4.508, 6.223, 23.908], [9.758, 2.716, 23.909], [1.699, 6.221, 23.855], [0.971, 10.298, 17.07], [7.114, 4.269, 14.342], [3.065, 9.72, 22.381], [6.948, 9.722, 23.853], [5.653, 7.969, 23.483], [0.402, 4.465, 23.484], [4.176, 0.971, 22.098], [1.648, 7.971, 21.896], [0.401, 7.967, 23.483], [3.14, 0.946, 18.344], [8.63, 9.96, 15.578], [0.404, 0.966, 23.484], [8.316, 9.719, 22.381], [-0.002, 7.64, 14.917], [3.452, 5.983, 20.26], [9.428, 0.968, 22.096], [2.043, 9.587, 18.74], [6.898, 7.967, 21.896], [3.782, 2.898, 20.206], [1.699, 9.718, 23.854], [0.261, 2.113, 15.723], [6.95, 6.222, 23.856], [4.409, 5.276, 17.97], [5.656, 9.683, 19.972], [5.19, 4.989, 20.153], [9.08, 1.009, 18.467], [3.123, 9.908, 20.331], [9.857, 8.065, 19.812], [2.562, 6.408, 18.42], [3.065, 6.222, 22.382], [5.651, 0.969, 23.484], [4.507, 9.719, 23.908], [6.946, 2.718, 23.853], [6.842, 8.402, 19.175], [9.714, 0.719, 16.605], [9.759, 6.217, 23.906], [1.648, 4.47, 21.898], [1.398, 4.71, 18.976], [8.315, 2.716, 22.382], [8.316, 6.217, 22.381], [4.505, 2.723, 23.91], [4.424, 10.048, 15.802], [6.67, 4.442, 18.594], [8.252, 10.49, 12.555], [9.426, 4.465, 22.098], [6.009, 1.83, 18.919], [3.065, 2.722, 22.381], [6.898, 0.969, 21.897], [8.674, 2.757, 20.273], [5.65, 4.471, 23.485], [4.656, 0.796, 19.924], [6.896, 4.471, 21.898], [6.098, 6.625, 19.903], [1.648, 0.972, 21.896], [9.426, 7.968, 22.094], [6.601, 10.536, 15.673], [7.643, 1.758, 16.459], [1.138, 7.711, 18.903], [7.69, 2.574, 18.333], [6.388, 6.959, 17.301], [4.177, 7.971, 22.095], [9.758, 9.717, 23.908], [10.085, 4.304, 19.819], [6.354, 9.446, 17.398], [2.397, 2.908, 18.782], [6.554, 8.71, 14.819], [1.746, 4.585, 14.244], [8.391, 7.67, 15.825], [9.996, 1.026, 20.093], [2.664, 3.145, 16.802], [0.185, 4.395, 16.069], [8.774, 7.973, 18.154], [8.332, 7.795, 12.848], [5.033, 3.348, 14.124], [1.909, 5.822, 16.663], [0.38, 9.925, 19.891], [4.559, 8.85, 13.797], [2.542, 1.035, 15.965], [6.014, 8.011, 11.752], [8.336, 9.378, 20.27], [2.169, 9.078, 13.811], [4.87, 8.332, 16.678], [3.644, 4.95, 15.506], [0.72, 2.371, 19.685], [2.014, 10.512, 11.984], [8.636, 5.172, 15.195]]}, "notes_on_the_results": {"known_limit": "Where our DFT code holds a lanthanide's 4f shell in the core, it uses pslibrary's PAW files with an added f projector. That projector was set by agreement with VASP, so a repeat in VASP isn't wholly independent. "}, "run_times": ["melt and quench of 2 cells with the learned potential PET-MAD, 64 runs (164 atoms): 3,313 to 5,301 s each on 4 vCPUs (AMD EPYC, Intel Xeon).", "r²SCAN relaxation in our DFT code, 128 runs (164 atoms): 157 to 1,051 s each on 16 vCPUs (AMD EPYC, Intel Xeon).", "HSE06 single point in our DFT code, 4 runs (164 atoms): 526 to 1,251 s each on 16 vCPUs (AMD EPYC, Intel Xeon)."]}